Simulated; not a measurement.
{"formula": "CaMoO4", "space_group": "I4_1/a", "property": "relaxed structure and ground state", "method": {"name": "optB86b-vdW", "program": "VASP 6.6.1", "in_general": "The crystal is relaxed with density functional theory in VASP, a plane-wave PAW code, using optB86b-vdW, a nonlocal van der Waals functional, with spin. DFT starts from a learned potential's guess (PET-MAD or PET-OMat) where that lies near the starting structure, and from the starting structure too where the guess goes far. A few collinear magnetic orders are tried wherever a moment survives, and the relaxation keeps the starting symmetry unless such an order lowers it. All this is at 0 K, for perfectly ordered crystals, without zero-point energy, spin–orbit coupling or a Hubbard U. VASP gives the energies, forces and stresses, and our own optimiser moves the atoms and the cell, with the stress corrected for the finite cutoff."}, "structure": {"origin_choice": 2, "cell": {"a": 5.225, "c": 11.381}, "sites": [["Ca", "4a", 0, 0.25, 0.125], ["Mo", "4b", 0, 0.25, 0.625], ["O", "16f", 0.1515, 0.006, 0.7102]], "relaxed_in": "optB86b-vdW", "starting_structure": "a measured one from the Crystallography Open Database", "before_relaxation": {"space_group": "I4_1/a", "origin_choice": 2, "cell": {"a": 5.224, "c": 11.428}, "sites": [["Ca", "4a", 0, 0.25, 0.125], ["Mo", "4b", 0, 0.25, 0.625], ["O", "16f", 0.1481, 0.0066, 0.7094]]}}, "values": {"volume_Å3_per_atom": 12.95, "density_g_per_cm3": 4.28, "formation_energy_eV_per_atom": -2.721, "band_gap_eV": 3.33, "least_direct_gap_eV": 3.33, "magnetic_order": "none"}, "measured": ["Measured at 298 K: a = 5.224 Å and c = 11.428 Å (Murai et al., Journal of Mineralogical and Petrological Sciences, 2023; COD 1570754). The relaxed volume is 0.4% smaller. In the measured cell, the relaxed fractional coordinates put every atom within 0.02 Å of its measured place."], "notes_on_the_results": {"notes": ["Relaxed CaMoO₄: space group I4_1/a, 12 atoms in the primitive cell, 12.95 Å³ per atom, 4.28 g/cm³", "Neighbours: Ca has 8 O (4 at 2.44 and 4 at 2.46 Å) [CaO₈ triangular dodecahedron]. Mo has 4 O at 1.79 Å [MoO₄ tetrahedron, angles 107 to 114°]. O has 1 Mo at 1.79 Å and 2 Ca at 2.44 and 2.46 Å. The shortest Ca–Mo distance is 3.69 Å, Ca–Ca 3.86 Å and Mo–Mo 3.86 Å.", "Formation energy: −2.721 eV per atom, from fcc Ca (space group Fm-3m), bcc Mo (space group Im-3m) and O₂ molecules.", "Magnetism: no moments survive from a start with parallel spins.", "Band gap (optB86b-vdW): 3.33 eV, direct, at Γ."]}, "run_times": {"this_calculation": ["VASP, optB86b-vdW single point, 2 runs (12 atoms): 49 s (128 k-points) and 53 s (32 k-points, spin-polarised, light settings) on 16 vCPUs (AMD EPYC).", "The learned potential PET-OMat, finite-difference Hessian to precondition DFT's relaxation (12 atoms): 11 s on 4 vCPUs (AMD EPYC).", "VASP, optB86b-vdW relaxation (12 atoms, 32 k-points, 3 steps): 75 s on 16 vCPUs (AMD EPYC).", "VASP, optB86b-vdW single point with band energies (12 atoms, 75 k-points, bands at 83 k-points): 1.8 min on 16 vCPUs (AMD EPYC).", "Together these used 77 vCPU-minutes."]}}